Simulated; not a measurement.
{"material": "amorphous Hf₅₄La₄₆ oxide", "family": "amorphous high-κ oxides", "design": {"base": "Hf", "second": "La", "second_percent": 46, "third": null, "third_percent": 0, "fourth": null, "fourth_percent": 0, "nitrogen": 0}, "nominal_atomic_percent": {"Hf": 19.49, "La": 16.61, "O": 63.9}, "method": "One cell of this glass, which learned potentials quenched from the melt and DFT then relaxed. One cell's values scatter about the glass's. Springs kept the hot anions from pairing. So fast a quench leaves more disorder than a real glass has, and the composition may really crystallise or unmix. VASP then calculated the cells in r²SCAN+rVV10 at one k-point, without spin. A cell counts as relaxed if no force is over 0.15 eV/Å. A learned potential proposes how the ions follow a strain or a field, and directions in which it slides are pinned. That can leave one cell's modulus a fifth too high. The moduli are Voigt's averages, an upper bound. Neighbours are counted within 1.32 times the cation's usual distance to its three nearest anions, and their means are over the cations. The mean bond length averages each kind of bond's median. The formation energy is from the elements' crystals and molecules, whose runs had their own cutoff and k-meshes, with no correction. The electrons' responses are plain r²SCAN's. The spectrum is of independent electrons on a finer mesh, with the empty bands raised by HSE06's shift. Tauc's line is fitted where α is 30,000 to 200,000 per cm, and no gap is given where it ends well below the cells' lowest transitions. The index is at 633 nm, from ε∞ in a finite field, with that spectrum's dispersion.", "check_against_measurements": {"summary": "Against measurements on dense films and bulk glasses of oxides and oxynitrides, this method's mean error, and its root-mean-square error in a change, were: density 1% low and 5% (45 cases); Young's modulus 18% low and 21% (29 cases); index 1% high and 3% (34 cases); dielectric constant κ 3% low and 37% (76 cases); Tauc gap 13% low and 23% (31 cases, and 1 with no value). Over amorphous materials of all sorts, they were 1% high and 2% for 50 bond lengths, and 1% high and 13% for 53 coordination numbers. No formation energy or thermal conductivity was compared.", "properties": {"density": {"bar": "met", "least_change_taken_as_resolved": "12%"}, "Young's modulus": {"bar": "missed, with an error in a change of 21% (23% among films), against a bar of 11% and 64% for predicting no change", "least_change_taken_as_resolved": "26%"}, "refractive index": {"bar": "missed, with an error in a change of 4.1% among films, against a bar of 3.5% and 19% for predicting no change", "least_change_taken_as_resolved": "7%"}, "dielectric constant κ": {"bar": "missed, with an error in a change of 37% (45% among films), against a bar of 15% and 90% for predicting no change", "least_change_taken_as_resolved": "57%"}, "Tauc gap": {"bar": "missed, with an error in a change of 23%, against a bar of 9% and 39% for predicting no change", "least_change_taken_as_resolved": "26%"}, "mean bond length": {"bar": "missed, with an error in a change of 2.7% among films, against a bar of 2% and 22% for predicting no change", "least_change_taken_as_resolved": "4%"}, "mean coordination number": {"bar": "missed, with an error in a change of 13% (15% among films), against a bar of 10% and 69% for predicting no change", "least_change_taken_as_resolved": "17%"}}}, "known_limit": "In the comparison with measurements, five of nine films with much La or Zr had a calculated κ of 1.6 to 1.8 times the measured one, though two of LaLuO₃ had a third too little. So a rise in κ that comes from adding either may not be real.", "atoms_in_the_cell": {"Hf": 19, "La": 16, "O": 62}, "density_g_per_cm3": 7.931, "youngs_modulus_gpa": 118.021, "mean_coordination": 6.571, "mean_bond_length_angstrom": 2.3, "formation_energy_ev_per_atom": -3.781, "bulk_modulus_gpa": 109.244, "shear_modulus_gpa": 44.707, "failures": [], "structure_from_the_learned_potential": {"cubic_cell_side_angstrom": 11.17, "positions_angstrom": {"Hf": [[7.599, 0.345, 9.28], [7.43, 5.15, 7.999], [1.956, 4.495, 6.758], [0.282, 1.736, 1.0], [0.814, 10.044, 2.212], [5.236, 5.063, 5.678], [9.702, 1.071, 4.105], [4.714, 5.918, 9.191], [6.202, 3.271, 10.817], [7.399, 2.281, 6.023], [8.101, 6.421, 11.151], [1.246, 3.628, 3.305], [5.466, 9.343, 10.258], [11.13, 6.926, 8.816], [9.558, 3.087, 9.329], [10.323, 6.636, 2.503], [4.469, 9.161, 2.795], [6.276, 0.859, 2.733], [0.46, 1.571, 7.297]], "La": [[2.026, 7.304, 4.315], [2.38, 7.612, 0.174], [1.979, 3.899, 10.252], [8.389, 9.883, 1.164], [0.076, 10.343, 9.779], [10.515, 9.332, 5.726], [4.377, 1.731, 8.033], [4.387, 4.868, 2.106], [8.206, 8.305, 8.379], [6.329, 10.277, 5.886], [7.341, 7.269, 4.124], [2.943, 9.355, 7.7], [8.525, 3.664, 2.188], [2.94, 0.861, 4.497], [9.849, 5.096, 5.717], [3.407, 0.501, 0.384]], "O": [[8.882, 10.174, 9.896], [4.386, 2.456, 10.462], [5.732, 5.463, 3.793], [3.207, 5.419, 5.493], [8.457, 4.702, 9.844], [6.647, 4.968, 0.756], [10.643, 7.309, 4.501], [6.534, 9.955, 2.754], [1.731, 9.909, 0.405], [2.331, 2.407, 6.958], [7.363, 5.361, 5.913], [1.624, 8.843, 5.911], [4.033, 10.779, 9.446], [8.723, 2.898, 4.628], [9.551, 5.421, 1.081], [0.145, 0.954, 5.436], [3.122, 3.122, 3.692], [8.618, 7.697, 2.03], [0.547, 8.03, 1.938], [0.95, 5.521, 2.953], [3.719, 7.211, 2.423], [10.136, 2.871, 0.047], [9.876, 1.173, 8.515], [8.439, 3.389, 7.468], [10.412, 8.736, 7.934], [5.429, 6.221, 7.277], [4.208, 7.876, 9.445], [5.863, 4.127, 9.016], [1.387, 1.418, 10.528], [3.831, 5.442, 11.006], [8.975, 5.47, 3.607], [0.734, 6.017, 7.116], [10.587, 11.053, 0.907], [1.68, 3.335, 1.311], [6.488, 11.073, 10.937], [0.198, 3.441, 8.322], [0.662, 3.822, 5.297], [3.222, 4.759, 8.343], [6.039, 2.568, 1.646], [6.479, 9.866, 8.46], [4.351, 9.324, 0.752], [8.042, 8.63, 5.89], [6.692, 1.109, 7.576], [5.551, 3.233, 6.303], [1.556, 0.796, 2.421], [4.338, 0.183, 2.683], [9.598, 7.372, 10.186], [9.226, 6.176, 7.753], [10.691, 2.546, 2.86], [4.084, 11.122, 6.388], [7.019, 8.304, 11.106], [5.201, 8.527, 4.588], [1.381, 8.343, 9.276], [2.518, 9.574, 3.36], [8.475, 0.46, 5.59], [1.288, 11.108, 7.917], [6.116, 1.27, 4.619], [10.355, 10.358, 3.493], [8.309, 1.013, 2.529], [6.785, 6.534, 9.402], [7.73, 2.162, 10.15], [0.941, 5.92, 10.259]]}}, "structure_relaxed_by_dft": {"cubic_cell_side_angstrom": 11.142, "positions_angstrom": {"Hf": [[7.571, 0.358, 9.271], [7.416, 5.132, 7.967], [1.957, 4.481, 6.749], [0.276, 1.736, 0.99], [0.804, 10.01, 2.198], [5.237, 5.068, 5.643], [9.671, 1.058, 4.075], [4.717, 5.895, 9.175], [6.162, 3.239, 10.801], [7.388, 2.263, 6.006], [8.098, 6.405, 11.138], [1.226, 3.592, 3.322], [5.443, 9.332, 10.242], [11.095, 6.918, 8.78], [9.544, 3.091, 9.296], [10.308, 6.6, 2.486], [4.443, 9.118, 2.809], [6.245, 0.835, 2.72], [0.447, 1.589, 7.238]], "La": [[2.005, 7.275, 4.326], [2.384, 7.594, 0.172], [1.956, 3.885, 10.233], [8.388, 9.86, 1.173], [0.083, 10.338, 9.733], [10.474, 9.33, 5.721], [4.359, 1.752, 8.02], [4.348, 4.821, 2.121], [8.171, 8.287, 8.39], [6.313, 10.25, 5.879], [7.345, 7.265, 4.099], [2.937, 9.34, 7.692], [8.47, 3.652, 2.189], [2.9, 0.829, 4.529], [9.826, 5.092, 5.709], [3.404, 0.511, 0.408]], "O": [[8.865, 10.176, 9.892], [4.338, 2.447, 10.42], [5.742, 5.456, 3.751], [3.203, 5.414, 5.478], [8.491, 4.721, 9.781], [6.67, 4.926, 0.744], [10.589, 7.317, 4.474], [6.519, 9.901, 2.77], [1.736, 9.89, 0.406], [2.344, 2.393, 6.912], [7.345, 5.393, 5.887], [1.615, 8.828, 5.913], [4.022, 10.76, 9.436], [8.706, 2.891, 4.607], [9.549, 5.378, 1.07], [0.17, 0.917, 5.373], [3.113, 3.114, 3.701], [8.585, 7.641, 1.972], [0.546, 7.998, 1.909], [0.938, 5.487, 2.983], [3.686, 7.18, 2.427], [10.104, 2.866, 0.044], [9.858, 1.183, 8.45], [8.442, 3.398, 7.421], [10.377, 8.737, 7.926], [5.417, 6.191, 7.269], [4.208, 7.856, 9.425], [5.862, 4.104, 9.002], [1.385, 1.423, 10.492], [3.832, 5.42, 10.988], [8.956, 5.455, 3.589], [0.74, 6.011, 7.076], [10.561, 11.026, 0.897], [1.682, 3.322, 1.324], [6.456, 11.08, 10.94], [0.225, 3.452, 8.299], [0.641, 3.757, 5.315], [3.229, 4.724, 8.321], [5.964, 2.547, 1.649], [6.456, 9.864, 8.443], [4.342, 9.291, 0.768], [8.018, 8.613, 5.895], [6.678, 1.127, 7.569], [5.564, 3.249, 6.28], [1.549, 0.791, 2.416], [4.316, 0.149, 2.711], [9.584, 7.357, 10.162], [9.209, 6.182, 7.721], [10.652, 2.527, 2.846], [4.078, 11.089, 6.381], [7.014, 8.299, 11.037], [5.166, 8.49, 4.606], [1.382, 8.335, 9.247], [2.489, 9.536, 3.363], [8.477, 0.453, 5.589], [1.286, 11.107, 7.862], [6.115, 1.264, 4.603], [10.289, 10.312, 3.449], [8.274, 1.006, 2.506], [6.774, 6.503, 9.389], [7.711, 2.184, 10.119], [0.942, 5.916, 10.22]]}}, "run_times": ["melt and quench on the learned potential PET-MAD-S 1.6 (with VASP's single points, to correct its pressure), 6 runs (97 atoms): 4,872 to 12,311 s each on 4 vCPUs (AMD EPYC, Intel Xeon).", "r²SCAN+rVV10 relaxation in VASP, 6 runs (97 atoms): 567 to 5,102 s each on 16 vCPUs (AMD EPYC, Intel Xeon).", "r²SCAN response to a field in VASP, 4 runs (97 atoms): 1,496 to 4,645 s each on 16 vCPUs (AMD EPYC, Intel Xeon).", "r²SCAN+rVV10 force constants in VASP, 4 runs (97 atoms): 1,140 to 1,672 s each on 16 vCPUs (AMD EPYC, Intel Xeon).", "r²SCAN+rVV10 elastic constants in VASP, 6 runs (97 atoms): 1,439 to 3,985 s each on 16 vCPUs (AMD EPYC, Intel Xeon).", "HSE06 levels in VASP, 4 runs (97 atoms): 322 to 660 s each on 16 vCPUs (AMD EPYC, Intel Xeon).", "r²SCAN optical spectrum in VASP, 4 runs (97 atoms): 1,257 to 1,383 s each on 16 vCPUs (AMD EPYC)."]}